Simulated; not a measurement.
{"formula": "Zr2Ni", "space_group": "I4/mcm", "property": "relaxed structure and ground state", "method": {"name": "PBE+D3", "program": "dft", "in_general": "The crystal is relaxed with density functional theory in a plane-wave PAW code, using PBE+D3, with spin. That is PBE, a GGA functional, with the D3(BJ) correction for dispersion forces. DFT starts from a learned potential's guess (PET-MAD or PET-OMat) where that lies near the starting structure, and from the starting structure too where the guess goes far. A few collinear magnetic orders are tried wherever a moment survives, and the relaxation keeps the starting symmetry unless such an order lowers it. All this is at 0 K, for perfectly ordered crystals, without zero-point energy, spin–orbit coupling or a Hubbard U."}, "structure": {"cell": {"a": 6.43, "c": 5.146}, "sites": [["Zr", "8h", 0.1623, 0.6623, 0], ["Ni", "4a", 0, 0, 0.25]], "relaxed_in": "PBE+D3", "starting_structure": "a measured one from the Crystallography Open Database", "before_relaxation": {"space_group": "I4/mcm", "cell": {"a": 6.487, "c": 5.266}, "sites": [["Zr", "8h", 0.1641, 0.6641, 0], ["Ni", "4a", 0, 0, 0.25]]}}, "values": {"volume_Å3_per_atom": 17.73, "density_g_per_cm3": 7.53, "formation_energy_eV_per_atom": -0.351, "band_gap_eV": 0.0, "magnetic_order": "none"}, "measured": ["Measured at an unlisted temperature: a = 6.487 Å and c = 5.266 Å (Zeitschrift für Physikalische Chemie (Frankfurt Am Main) 163, 219, 1989; COD 1539772). The relaxed volume is 4.0% smaller. In the measured cell, the relaxed fractional coordinates put every atom within 0.02 Å of its measured place."], "notes_on_the_results": {"notes": ["Relaxed Zr₂Ni: space group I4/mcm, 6 atoms in the primitive cell, 17.73 Å³ per atom, 7.53 g/cm³", "Neighbours: Zr has 4 Ni at 2.73 Å and 11 Zr at 2.95 to 3.41 Å. Ni has 2 Ni at 2.57 Å and 8 Zr at 2.73 Å.", "Formation energy: −0.351 eV per atom, from hcp Zr (space group P6_3/mmc) and ferromagnetic fcc Ni (space group Fm-3m).", "Magnetism: no moments. No lower state came from starting with parallel or opposed spins.", "Band gap (PBE+D3): none, so it is a metal. The density of states at the Fermi level, averaged over about 0.1 eV, is 1.07 per eV per atom."]}, "run_times": {"this_calculation": ["PBE+D3 single point, 17 runs: from 6 s (6 atoms, 96 k-points, spin-polarised) to 2.0 min (12 atoms, 160 k-points, spin-polarised, light settings) on 4 vCPUs (Intel Xeon), summing to 13 min.", "PBE+D3 relaxation, 2 runs (6 atoms): 21 s (7×7×7 k-mesh, 6 steps) and 39 s (864 k-points, 5 steps) on 4 vCPUs (Intel Xeon).", "PBE+D3 single point with band energies (6 atoms, 8×8×8 k-mesh, bands at 216 k-points): 12 s on 4 vCPUs (Intel Xeon).", "s-dftd3, D3 dispersion energies at several volumes (6 atoms): 1 s on 4 vCPUs (Intel Xeon).", "Together these used 58 vCPU-minutes."]}}